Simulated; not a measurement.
{"formula": "TbNi5Ge3", "space_group": "Pnma", "property": "plasma frequency and Fermi velocity", "method": {"name": "r²SCAN", "program": "Our DFT code and BoltzTraP2 26.3.1", "known_error": "In our tests on 28 metals, its plasma frequencies missed the measured ones by 13% in the median and were mostly too high, most of all in the magnets Fe and FeSn, at 1.7 and 2.6 times the measured."}, "notes": ["BoltzTraP2 interpolated the bands from 3680 irreducible k-points. The sums over the Fermi surface are at 300 K, without spin–orbit coupling. The plasma frequency is Drude's, unscreened. All electrons are taken to have one mean free path λ, which isn't calculated. Correlations that make electrons heavier are left out.", "The remaining notes are on the crystal's structure and ground state.", "Tb is calculated as trivalent, with its 4f electrons held in the core, so their moment and levels are left out. Its PAW file is pslibrary's, regenerated with an added f projector that was set by agreement with VASP."], "values": {"plasma_frequency_eV": 2.68, "rms_fermi_velocity_1e5_m_per_s": 2.94, "resistivity_times_mean_free_path_1e-16_ohm_m2": 21.3, "lowest_plasma_frequency_eV": 1.88, "highest_plasma_frequency_eV": 3.64, "resistivity_times_mean_free_path_along_best_axis_1e-16_ohm_m2": 12.1, "resistivity_times_mean_free_path_along_worst_axis_1e-16_ohm_m2": 38.7}, "structure": {"cell": {"a": 18.95, "b": 3.838, "c": 6.776}, "sites": [["Tb", "4c", 0.1451, 0.25, 0.1212], ["Ni", "4c", 0.0135, 0.25, 0.3839], ["Ni", "4c", 0.1122, 0.25, 0.6434], ["Ni", "4c", 0.2921, 0.25, 0.9262], ["Ni", "4c", 0.3003, 0.25, 0.3107], ["Ni", "4c", 0.4955, 0.25, 0.6348], ["Ge", "4c", 0.2361, 0.25, 0.6173], ["Ge", "4c", 0.4135, 0.25, 0.9103], ["Ge", "4c", 0.4252, 0.25, 0.3507]], "relaxed_in": "r²SCAN", "starting_structure": "a calculated one from the Open Quantum Materials Database"}, "ground_state": {"method": "r²SCAN", "program": "our DFT code", "energy_above_hull_meV_per_atom": 0, "magnetic_order_without_4f_moments": "none"}, "notes_on_the_results": {"notes": ["The plasma frequency is 3.64 eV along b, 2.18 along a and 1.88 along c, with a root mean square of 2.68. On their own k-mesh, these sums have 0.44 states per eV and atom at the Fermi level.", "The resistivity times λ is 12.1 × 10⁻¹⁶ Ω m² along b, 30.9 along a and 38.7 along c, with a harmonic mean of 21.3."]}, "run_times": {"this_property": ["Our DFT code, r²SCAN single point with band energies, 25 runs (36 atoms, 100 k-points): from 32 s (bands at 90 k-points) to 5.5 min (bands at 335 k-points) on 16 vCPUs, summing to 76 min.", "BoltzTraP2, band interpolation and Boltzmann transport, 5 runs (36 atoms, 20 bands): from 2 s (90 irreducible k-points) to 12 s (1,360 irreducible k-points) on 4 vCPUs (Intel Xeon), summing to 24 s.", "BoltzTraP2, band interpolation and Boltzmann transport (36 atoms, 20 bands, 3,680 irreducible k-points): 51 s on 32 vCPUs (Intel Xeon).", "Together these used 21 vCPU-hours."]}}